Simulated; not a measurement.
{"formula": "TaMoSe2S2", "space_group": "P-6m2", "property": "optical response and colour of a metal", "method": {"name": "r²SCAN+rVV10", "program": "dft", "known_error": "In our tests on 21 metals, its reflectance near 633 nm missed the measured one by 4 percentage points in the median, but by 19 to 28 in copper, TiN and AuAl₂, and in an earlier test by 38 in VN."}, "notes": ["The spectrum is that of independent particles, without local fields or spin–orbit coupling. The free electrons' damping isn't calculated, but taken as 0.1 eV. The transitions between bands are smeared by 0.1 eV, and their lifetimes, which would smooth peaks and dips, are left out.", "A reflectance is a flat surface's at normal incidence, and the colour is that of its mirror reflection in daylight. They and ε are means over polarisations. The film is free-standing and has that mean ε, and the sunlight is AM1.5G. The sphere is far smaller than the wavelength, and a value for a range is a mean over photon energy. The dip is the lowest clear local minimum from 390 to 750 nm, and its place is only rough.", "These are the figures of the magnetic order that is given, and can change much with that order. The plasma energy and colour can be far off if the moments are false. Local fields would change ε most for light polarised perpendicular to its layers.", "The lowest plasmon is taken as the first energy at which ε₁ rises through zero with an ε₂ under 2, or under 5 if that zero is sharp. The strongest peak of energy loss can lie far higher. Over 8 eV ε₁ often grazes zero, so the plasmon can be many eV wide, and another zero could have counted. Its energy hasn't been tested against measurement."], "caution": "The crystal's structure or ground state is in some doubt; see the notes after the results.", "structure": {"cell": {"a": 3.316, "c": 12.674}, "sites": [["Ta", "1a", 0, 0, 0], ["Mo", "1d", "1/3", "2/3", 0.5], ["Se", "2g", 0, 0, 0.3697], ["S", "2h", "1/3", "2/3", 0.123]], "relaxed_in": "r²SCAN+rVV10", "starting_structure": "a calculated one, made by putting other elements into a structure from the Materials Project or the Crystallography Open Database and relaxing it with the learned potential PET-OMat"}, "values": {"unscreened_plasma_energy_of_free_electrons_eV": 1.9, "least_unscreened_plasma_energy_over_polarisations_eV": 0.93, "polarisation_of_plasmon_and_onset": "across c", "lowest_plasmon_eV": 21.84, "interband_onset_eV": 0.57, "reflectance_percent": {"450 nm": 39, "550 nm": 36, "633 nm": 33, "650 nm": 33}, "permittivity_at_633_nm": {"ε1": 13, "ε2": 4.0}, "dip_in_reflectance": {"wavelength_nm": 430, "reflectance_percent": 36}, "interband_ε2": {"0.5 eV": 0.88, "0.75 eV": 2.1, "1 eV": 1.1, "1.25 eV": 1.5, "1.5 eV": 1.9, "2 eV": 4.1, "3 eV": 11, "5 eV": 12}, "colour_CIELAB": {"L*": 67, "a*": -3, "b*": -5, "C*": 6}, "sunlight_absorbed_by_an_opaque_piece_percent": 67, "daylight_through_a_10_nm_film_percent": 44, "width_of_hyperbolic_range_eV": 0.16, "absorption_of_a_small_sphere_in_water_um2_per_um3": {"400 to 700 nm": 5.3, "700 to 1350 nm": 1.4}, "mean_interband_ε2_from_800_to_2500_nm": 1.6}, "ground_state": {"method": "r²SCAN+rVV10", "program": "dft", "energy_above_hull_meV_per_atom": 0, "magnetic_order": "ferromagnetic", "kind_of_order_is_decided_in_this_method": false}, "notes_on_the_results": {"notes": ["The free electrons' plasma energy is 1.90 eV (2.2 across c and 0.9 along c). The plasmon is given for light polarised across c, where the crystal conducts best. That polarisation's ε₁ first rises through zero at 0.58 eV, but with an ε₂ of 3.5 that is too damped to count as a plasmon. With such a loss a zero counts only if its width is under a fifth of its energy, and this one's width is 0.16 eV, which depends on the assumed damping. The lowest zero that is sharp, or has little loss, is the plasmon at 21.84 eV.", "Up to 8 eV, the mean ε₂ of the transitions between bands has local peaks of 2.4 at 0.7 eV, 15 at 2.6 eV, 13 at 3.1 eV and 13 at 5.4 eV. For light polarised across c, the ε₂ of the transitions between bands first reaches 1 at 0.57 eV. A clear window, in which it stays under 1 just above the plasmon, is looked for only where the plasmon lies under 5 eV.", "At 633 nm, by axis, ε is 16 + 5.0i across c and 8.5 + 2.0i along c. Depending on the polarisation, it reflects 37% across c and 25% along c, a contrast of 13 points by the unrounded values.", "Between 0.5 and 5 eV, a small sphere of it in water absorbs with its most prominent peak at 0.53 eV, where its cross-section for each volume is 9.4 μm² per μm³ and ε is −2.7 + 4.0i for the polarisation that absorbs most. By 5 eV that cross-section has risen further, to 32. The sphere's plasmon needs ε₁ near −3.5 and a small ε₂.", "From 0.34 eV to 0.50 eV the crystal is hyperbolic: ε₁ is negative for one polarisation and positive for another, and in both larger in size than ε₂. The loss matters least at 0.38 eV, where ε is −18 + 8.6i across c and 5.5 + 2.2i along c. Its lower end is set by the positive ε₁, and just beyond it ε is 3.4 + 3.7i along c. Its upper end is set by the negative ε₁, and just beyond it ε is −4.0 + 4.2i across c.", "The remaining notes are on the crystal's structure and ground state.", "The magnetic order is undecided, since the lowest states are too close to rank with confidence. DFT often gives a metal weak moments that the real one lacks, so this one's may not be real.", "The moments vanish in a run with spin–orbit coupling, so the magnetic order that is given may exist only without it."]}, "run_times": {"this_property": ["r²SCAN+rVV10 single point with independent-particle optics (6 atoms, 900 k-points, 46 empty bands, spin-polarised): 50 min on 4 vCPUs (AMD EPYC)."]}}